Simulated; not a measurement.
{"material": "Cmcm FeAl₆(001) on Pm-3m HoMg(110)", "family": "joints between two conductors", "design": {"substrate": "HoMg", "film": "FeAl6", "fit": 1}, "method": "One abrupt interface between two stoichiometric slabs in vacuum, at 0 K, with the film strained to the substrate. Each crystal was relaxed beforehand in r²SCAN+rVV10 in VASP. The learned potential PET-MAD ranked its faces and endings, and with D3 chose the arrangement, and but for a ferromagnet set the film's thinning and inner displacements and each slab's far face, which DFT holds as they are. r²SCAN+rVV10 in our DFT code (PAW, 480 eV, dipole correction) relaxed up to 6 Å on each side of the interface, and the same atoms of each slab alone, for up to three pairs of endings. The values are those of the pair with the highest work of separation less what its two cuts cost in the potential.", "check_against_measurements": {"summary": "The works were compared with published values for 30 pairs. The 6 pairs of solid elements, whose values rest on estimated surface energies, were 0.27 J/m² off (root mean square), but the 24 of a metal on a carbide, nitride or boride, mostly measured as liquid drops and then raised by 28% (the median by which the solid metals' calculated surface energies exceed their liquids' measured surface tensions), were 1.3 J/m² too high on average, and their differences hardly beat predicting none (1.15 against 1.26 J/m²). The work functions of 41 faces, nearly all of elements, were 0.31 eV off, and 0.11 eV too low on average. Works between other compounds, and the distance, are unchecked. About a fifth of the library was added after this comparison: most of its magnets, ordered alloys and semimetals, every crystal of over 24 atoms, and those with Pr, Nd or a noble gas.", "properties": {"work of separation": {"bar": "missed, with an error in a change of 1.18 J/m², against a bar of 0.45 and 1.44 for predicting no change", "least_change_taken_as_resolved": "1.45 J/m²"}, "contact potential": {"bar": "missed, with an error in a change of 0.41 eV, against a bar of 0.30 and 0.82 for predicting no change", "least_change_taken_as_resolved": "0.45 eV"}}}, "known_limit": "Where our DFT code holds a lanthanide's 4f shell in the core, it uses pslibrary's PAW files with an added f projector. That projector was set by agreement with VASP, so a repeat in VASP isn't wholly independent. Where a line on other endings gives only their values, their warnings weren't printed. Such an ending may have a field, charge in its bands, next to no gap or rearranged atoms, as about half of those in a test of junctions did.", "warnings": ["The 4f electrons of Ho are held in the core, as for a trivalent atom.", "Nothing tests whether the two crystals would react, or whether this interface could be grown. Other faces, endings or oxygen contents can give very different values."], "caution": "Some of these results are doubtful; see the notes after them.", "substrate": {"formula": "HoMg", "space_group": "Pm-3m", "lattice_lengths_A": [3.764, 3.764, 3.764], "face": "(110)", "cells_in_the_ending": 1, "outer_planes_before_relaxing": "HoMg, HoMg at 2.7 Å", "bare_work_function_eV": 3.79}, "film": {"formula": "FeAl6", "space_group": "Cmcm", "lattice_lengths_A": [7.368, 6.39, 8.665], "face": "(001)", "cells_in_the_ending": 1, "outer_planes_before_relaxing": "Al, Al₂ at 0.9 Å, Al at 1.7 Å", "bare_work_function_eV": 3.96}, "fit": "5 cells of FeAl₆(001) on 6 of HoMg(110), with [100] along [001], in 120.2 Å² and 165 atoms; the film is strained by +2.2% and −0.1% in the plane and −0.4% along its normal", "values": {"work_of_separation_J_per_m2": 2.55, "shortest_distance_across_A": 2.69, "contact_potential_eV": 0.18}, "standard_errors": {"work_of_separation_J_per_m2": 0.07, "contact_potential_eV": 0.35, "shortest_distance_across_A": 0.02}, "definitions": {"work_of_separation_J_per_m2": "The energy to part the interface into two relaxed slabs, with the film still strained.", "shortest_distance_across_A": "The shortest distance between an atom of the substrate and one of the film.", "contact_potential_eV": "The film's work function less the substrate's, on the bare faces that join.", "standard_errors": "Rough allowances for tied endings, a field in a slab or charge in r²SCAN's bands. They aren't statistical, and leave out the method's own error."}, "search": ["the learned potential PET-MAD, with D3's dispersion, relaxed 30 placings of 3 pairs of endings, and has a work of separation of 2.57 J/m² for this one", "HoMg ends, before relaxing and in one cell of its face, in HoMg, HoMg at 2.7 Å", "FeAl₆ ends, before relaxing and in one cell of its face, in Al, Al₂ at 0.9 Å, Al at 1.7 Å", "the potential has no spin, and was given Y in place of Ho"], "other_endings": ["in the same DFT with FeAl₆ ending in Al₂, Al at 0.9 Å, FeAl₂ at 2.2 Å, which ranks 0.05 J/m² behind: contact potential +0.88 eV and work of separation 2.41 J/m²", "in the same DFT with FeAl₆ ending in Al, FeAl₂ at 1.3 Å, Al at 2.6 Å, which ranks 0.22 J/m² behind: contact potential +0.65 eV and work of separation 2.25 J/m²", "another pair of endings ties with the first, in this ranking or in the potential's alone, so its values could have come first"], "bonding": "shortest distance across 2.69 Å (Al–Mg, the film's atom first); contacts within 1.17 times their covalent radii and 0.7 Å of both atoms' shortest: Al–Mg 11.6 per nm² at 2.69–3.04 Å, Al–Ho 25.0 per nm² at 2.82–3.43 Å", "structure": {"cell_A": [[-7.527, 0.0, 0.0], [-3.764, -15.968, 0.0], [0.0, 0.0, 38.4]], "symbols": "Ho Mg Ho Mg Ho Mg Ho Mg Ho Mg Ho Mg Ho Mg Ho Mg Ho Mg Ho Mg Ho Mg Ho Mg Ho Mg Ho Mg Ho Mg Ho Mg Ho Mg Ho Mg Ho Mg Ho Mg Ho Mg Ho Mg Ho Mg Ho Mg Ho Mg Ho Mg Ho Mg Ho Mg Ho Mg Ho Mg Fe Al Al Al Al Al Al Fe Al Al Al Al Al Al Fe Al Al Al Al Al Al Fe Al Al Al Al Al Al Fe Al Al Al Al Al Al Fe Al Al Al Al Al Al Fe Al Al Al Al Al Al Fe Al Al Al Al Al Al Fe Al Al Al Al Al Al Fe Al Al Al Al Al Al Fe Al Al Al Al Al Al Fe Al Al Al Al Al Al Fe Al Al Al Al Al Al Fe Al Al Al Al Al Al Fe Al Al Al Al Al Al", "substrate_atoms": 60, "positions_from_the_learned_potential_A": [[-7.53, -10.66, 7.27], [-5.65, -7.99, 7.12], [-7.53, -7.99, 9.8], [-5.65, -10.65, 9.89], [-7.53, -10.65, 12.53], [-5.65, -7.98, 12.53], [-7.53, -7.97, 15.04], [-5.53, -10.63, 15.29], [-7.53, -10.77, 17.78], [-5.91, -7.98, 17.66], [-7.53, -5.33, 7.27], [-5.65, -2.67, 7.12], [-7.53, -2.66, 9.8], [-5.65, -5.32, 9.89], [-7.53, -5.32, 12.53], [-5.65, -2.66, 12.53], [-7.53, -2.64, 15.25], [-5.47, -5.31, 15.26], [-7.53, -5.2, 17.59], [-5.24, -2.75, 17.76], [-3.76, -10.66, 7.27], [-9.41, -7.99, 7.12], [-3.77, -7.99, 9.8], [-9.41, -10.65, 9.89], [-3.76, -10.65, 12.53], [-1.88, -7.98, 12.53], [-3.76, -7.98, 15.2], [-9.52, -10.63, 15.29], [-3.76, -10.31, 18.29], [-9.15, -7.99, 17.66], [-3.76, -5.33, 7.27], [-1.88, -2.67, 7.12], [-3.77, -2.66, 9.8], [-1.88, -5.32, 9.89], [-3.76, -5.32, 12.53], [-1.88, -2.66, 12.53], [-3.76, -2.64, 15.04], [-2.05, -5.31, 15.26], [-3.76, -5.71, 18.34], [-2.28, -2.74, 17.77], [-3.76, -0.01, 7.27], [-5.65, -13.32, 7.12], [-7.53, -13.31, 9.8], [-1.88, -0.0, 9.89], [-3.76, 0.0, 12.53], [-5.65, -13.31, 12.53], [-7.53, -13.28, 15.26], [-1.96, -0.0, 15.31], [-7.53, -15.71, 18.24], [-5.38, -13.17, 18.0], [-7.53, -0.01, 7.27], [-9.41, -13.32, 7.12], [-3.77, -13.31, 9.8], [-5.65, -0.0, 9.89], [0.0, 0.0, 12.53], [-9.41, -13.31, 12.53], [-3.76, -13.34, 15.2], [-5.57, -0.0, 15.31], [-7.53, -0.12, 17.95], [-9.67, -13.16, 18.0], [-3.78, -14.38, 31.04], [-5.27, -9.95, 31.28], [-9.82, -9.95, 31.28], [-3.78, -12.21, 30.2], [-6.24, -11.31, 29.06], [-8.85, -11.32, 29.06], [-3.78, -10.42, 28.31], [-3.78, -8.42, 26.91], [-9.94, -12.69, 26.92], [-5.14, -12.69, 26.96], [-3.78, -10.44, 25.65], [-8.87, -11.54, 24.77], [-6.19, -11.56, 24.77], [-3.76, -12.09, 23.49], [-3.76, -14.24, 22.52], [-5.36, -9.87, 22.98], [-9.69, -9.87, 22.97], [-3.77, -12.58, 20.63], [-6.1, -11.03, 20.46], [-8.96, -11.03, 20.46], [-3.76, -10.06, 21.14], [-3.78, -1.6, 31.04], [-9.04, -13.14, 31.28], [-6.05, -13.14, 31.28], [-7.55, -15.41, 30.2], [-10.01, -14.5, 29.06], [-5.08, -14.52, 29.06], [-7.54, -13.61, 28.31], [-7.54, -11.61, 26.91], [-6.17, -15.89, 26.92], [-8.91, -15.88, 26.96], [-7.54, -13.63, 25.65], [-5.06, -14.4, 24.74], [-10.0, -14.43, 24.74], [-7.52, -15.51, 23.94], [-3.76, -1.61, 22.56], [-8.93, -13.21, 22.46], [-6.12, -13.21, 22.45], [-7.53, -15.46, 21.36], [-9.91, -14.81, 20.39], [-5.15, -14.81, 20.39], [-7.53, -13.2, 19.93], [-3.78, -7.99, 31.04], [-5.27, -3.56, 31.28], [-2.29, -3.56, 31.28], [-3.78, -5.83, 30.2], [-6.24, -4.92, 29.06], [-1.32, -4.94, 29.06], [-3.78, -4.03, 28.31], [-3.78, -2.03, 26.91], [-2.41, -6.31, 26.92], [-5.14, -6.3, 26.96], [-3.78, -4.05, 25.65], [-1.33, -5.07, 24.8], [-6.2, -5.09, 24.8], [-3.76, -5.89, 23.91], [-3.76, -7.95, 22.63], [-5.16, -3.67, 22.75], [-2.36, -3.67, 22.74], [-3.76, -5.85, 21.34], [-6.16, -4.76, 20.38], [-1.37, -4.76, 20.38], [-3.76, -3.36, 20.36], [-7.54, -4.8, 31.04], [-1.51, -0.37, 31.28], [-6.05, -0.36, 31.28], [-7.55, -2.63, 30.2], [-2.48, -1.73, 29.06], [-5.08, -1.74, 29.06], [-7.54, -0.84, 28.31], [-3.78, -14.81, 26.91], [-6.17, -3.11, 26.92], [-1.38, -3.11, 26.96], [-7.54, -0.86, 25.65], [-5.07, -1.78, 24.78], [-2.46, -1.81, 24.78], [-7.52, -2.86, 24.19], [-7.53, -4.72, 22.65], [-1.36, -0.39, 22.74], [-6.17, -0.39, 22.73], [-7.53, -2.54, 21.66], [-2.07, -1.41, 20.36], [-5.46, -1.4, 20.35], [-7.53, -2.77, 19.16], [-7.54, -11.18, 31.04], [-9.04, -6.75, 31.28], [-6.05, -6.75, 31.28], [-7.55, -9.02, 30.2], [-2.48, -8.11, 29.06], [-5.08, -8.13, 29.06], [-7.54, -7.22, 28.31], [-7.54, -5.23, 26.91], [-6.17, -9.5, 26.92], [-8.91, -9.5, 26.96], [-7.54, -7.24, 25.65], [-5.08, -8.05, 24.85], [-2.47, -8.08, 24.84], [-7.53, -9.26, 24.25], [-7.53, -11.09, 22.63], [-8.9, -6.83, 22.63], [-6.15, -6.82, 22.62], [-7.52, -8.97, 21.5], [-2.42, -8.01, 20.37], [-5.1, -8.01, 20.37], [-7.52, -7.02, 19.88]], "relaxed_positions_A": [[-7.53, -10.66, 7.27], [-5.65, -7.99, 7.12], [-7.53, -7.99, 9.8], [-5.65, -10.65, 9.89], [-7.53, -10.65, 12.53], [-5.65, -7.98, 12.53], [-7.53, -7.97, 15.01], [-5.54, -10.63, 15.25], [-7.53, -10.73, 17.69], [-5.88, -7.96, 17.6], [-7.53, -5.33, 7.27], [-5.65, -2.67, 7.12], [-7.53, -2.66, 9.8], [-5.65, -5.32, 9.89], [-7.53, -5.32, 12.53], [-5.65, -2.66, 12.53], [-7.53, -2.64, 15.23], [-5.48, -5.32, 15.23], [-7.53, -5.19, 17.56], [-5.22, -2.73, 17.75], [-3.76, -10.66, 7.27], [-9.41, -7.99, 7.12], [-3.77, -7.99, 9.8], [-9.41, -10.65, 9.89], [-3.76, -10.65, 12.53], [-1.88, -7.98, 12.53], [-3.76, -7.98, 15.15], [-9.52, -10.62, 15.25], [-3.76, -10.29, 18.23], [-9.18, -7.96, 17.6], [-3.76, -5.33, 7.27], [-1.88, -2.67, 7.12], [-3.77, -2.66, 9.8], [-1.88, -5.32, 9.89], [-3.76, -5.32, 12.53], [-1.88, -2.66, 12.53], [-3.76, -2.63, 15.03], [-2.05, -5.32, 15.23], [-3.76, -5.69, 18.36], [-2.3, -2.73, 17.75], [-3.76, -0.01, 7.27], [-5.65, -13.32, 7.12], [-7.53, -13.31, 9.8], [-1.88, 0.0, 9.89], [-3.76, 0.0, 12.53], [-5.65, -13.31, 12.53], [-7.52, -13.28, 15.24], [-1.97, -0.0, 15.32], [-7.53, -15.62, 18.3], [-5.38, -13.13, 18.02], [-7.53, -0.01, 7.27], [-9.41, -13.32, 7.12], [-3.77, -13.31, 9.8], [-5.65, 0.0, 9.89], [0.0, 0.0, 12.53], [-9.41, -13.31, 12.53], [-3.76, -13.34, 15.22], [-5.55, -0.0, 15.32], [-7.52, -0.1, 17.93], [-9.67, -13.13, 18.02], [-3.77, -14.41, 31.04], [-5.27, -9.98, 31.28], [-9.82, -9.98, 31.28], [-3.78, -12.24, 30.2], [-6.24, -11.34, 29.06], [-8.85, -11.35, 29.06], [-3.78, -10.45, 28.32], [-3.77, -8.45, 26.92], [-9.93, -12.72, 26.92], [-5.14, -12.72, 26.96], [-3.77, -10.47, 25.65], [-8.85, -11.53, 24.77], [-6.21, -11.54, 24.77], [-3.76, -12.17, 23.61], [-3.77, -14.25, 22.54], [-5.33, -9.95, 22.93], [-9.72, -9.94, 22.92], [-3.76, -12.54, 20.73], [-6.06, -10.96, 20.33], [-9.0, -10.96, 20.32], [-3.77, -9.98, 21.04], [-3.77, -1.63, 31.04], [-9.03, -13.17, 31.28], [-6.05, -13.17, 31.28], [-7.54, -15.44, 30.2], [-10.0, -14.53, 29.06], [-5.08, -14.55, 29.06], [-7.54, -13.64, 28.32], [-7.54, -11.64, 26.92], [-6.17, -15.92, 26.92], [-8.9, -15.91, 26.96], [-7.54, -13.66, 25.65], [-5.07, -14.46, 24.76], [-9.99, -14.49, 24.75], [-7.52, -15.53, 23.94], [-3.77, -1.63, 22.59], [-8.95, -13.24, 22.49], [-6.1, -13.23, 22.49], [-7.53, -15.48, 21.37], [-9.92, -14.78, 20.38], [-5.14, -14.79, 20.38], [-7.53, -13.13, 20.05], [-3.77, -8.02, 31.04], [-5.27, -3.59, 31.28], [-2.29, -3.59, 31.28], [-3.78, -5.86, 30.2], [-6.24, -4.95, 29.06], [-1.32, -4.97, 29.06], [-3.78, -4.06, 28.32], [-3.77, -2.06, 26.92], [-2.41, -6.34, 26.92], [-5.14, -6.33, 26.96], [-3.77, -4.08, 25.65], [-1.33, -5.09, 24.8], [-6.2, -5.11, 24.8], [-3.76, -5.94, 23.91], [-3.77, -7.98, 22.65], [-5.17, -3.69, 22.73], [-2.36, -3.69, 22.73], [-3.76, -5.88, 21.33], [-6.15, -4.77, 20.35], [-1.38, -4.76, 20.34], [-3.77, -3.35, 20.34], [-7.54, -4.83, 31.04], [-1.51, -0.4, 31.28], [-6.05, -0.39, 31.28], [-7.54, -2.66, 30.2], [-2.48, -1.76, 29.06], [-5.08, -1.77, 29.06], [-7.54, -0.87, 28.32], [-3.77, -14.84, 26.92], [-6.17, -3.14, 26.92], [-1.38, -3.14, 26.96], [-7.54, -0.89, 25.65], [-5.07, -1.81, 24.78], [-2.46, -1.83, 24.78], [-7.52, -2.88, 24.17], [-7.53, -4.74, 22.64], [-1.37, -0.41, 22.73], [-6.16, -0.4, 22.72], [-7.53, -2.54, 21.62], [-2.08, -1.38, 20.34], [-5.45, -1.38, 20.33], [-7.53, -2.76, 19.14], [-7.54, -11.21, 31.04], [-9.03, -6.78, 31.28], [-6.05, -6.78, 31.28], [-7.54, -9.05, 30.2], [-2.48, -8.14, 29.06], [-5.08, -8.16, 29.06], [-7.54, -7.25, 28.32], [-7.54, -5.26, 26.92], [-6.17, -9.53, 26.92], [-8.9, -9.53, 26.96], [-7.54, -7.27, 25.65], [-5.08, -8.11, 24.83], [-2.45, -8.13, 24.83], [-7.53, -9.22, 24.1], [-7.53, -11.15, 22.53], [-8.9, -6.86, 22.61], [-6.15, -6.85, 22.6], [-7.52, -8.96, 21.42], [-2.41, -7.96, 20.32], [-5.11, -7.95, 20.31], [-7.53, -7.0, 19.81]], "largest_force_eV_per_A": 0.028}, "notes_on_the_results": {"warnings": ["The interface has rearranged, moving an atom of Al in FeAl₆ by 1.9 Å. The work includes that, and another search could end elsewhere."]}, "run_times": ["structure search with the learned potential PET-MAD and D3 (165 atoms): 257 s on 16 vCPUs (Intel Xeon).", "r²SCAN+rVV10 relaxation of a slab in our DFT code, 7 runs (60 to 165 atoms): 79 to 757 s each on 16 vCPUs (AMD EPYC, Intel Xeon).", "r²SCAN+rVV10 single point of a slab in our DFT code, 7 runs (60 to 165 atoms): 36 to 288 s each on 16 vCPUs (AMD EPYC, Intel Xeon)."]}